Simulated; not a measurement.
{"formula": "La3Co2In7", "space_group": "Cmmm", "property": "magnetic ground state among collinear orders", "method": {"name": "r²SCAN", "program": "dft", "known_error": "On metals of V to Ni other than oxides and halides in our tests, it told rightly whether a magnet has a net moment or is an antiferromagnet in 82 of 96, made strong magnets' net moments 14% too large on average, and gave moments to 13 of 22 that have no magnetic order. Its competing phases and elements may have used any of our builds. Put on one zero, their energies agreed within 0.13 meV per atom in nine of ten, but about one magnetic run in fifty ended in another state."}, "notes": ["The moments are spins alone, and a site's is that within a sphere whose radius is about 0.4 of its atom's shortest bond.", "r²SCAN puts the magnetic metals Cr, Fe and Co too low in energy beside many of their compounds, so one that has been made can seem unstable, most of all where that element is among its competing phases.", "Plain r²SCAN's moments in the antiferromagnetic metals that we tested were about right where the measured ones are large, but 1 to 2 μB too high where those are about 2 μB or less. Plain r²SCAN also gives moments, small or large, to many metals that have no magnetic order."], "caution": "Some of these results are doubtful; see the notes after them.", "values": {"magnetic_order": "antiferromagnetic", "kind_of_order_is_decided_in_this_method": true, "net_moment_μB_per_formula_unit": 0.0, "site_moments_μB": {"Co": [1.53, -1.53]}, "list_of_orders_from_another_structure_or_filling": [{"order": "the ground state's order (spins opposed in all of the Co–Co pairs at 4.66 Å, all at 7.16 Å and half at 7.17 Å)", "energy_meV_per_magnetic_atom": -53}, {"order": "spins opposed in half of the Co–Co pairs at 4.66 Å, none at 7.16 Å and half at 7.17 Å", "energy_meV_per_magnetic_atom": -49}, {"order": "spins opposed in half of the Co–Co pairs at 4.66 Å, all at 7.16 Å and half at 7.17 Å", "energy_meV_per_magnetic_atom": -40}, {"order": "spins opposed in all of the Co–Co pairs at 4.66 Å, none at 7.16 Å and half at 7.17 Å", "energy_meV_per_magnetic_atom": -35}, {"order": "parallel spins", "energy_meV_per_magnetic_atom": 0}]}, "structure": {"cell": {"a": 4.648, "b": 28.15, "c": 4.63}, "sites": [["La", "2a", 0, 0, 0], ["La", "4j", 0, 0.3195, 0.5], ["Co", "4i", 0, 0.1298, 0], ["In", "2c", 0.5, 0, 0.5], ["In", "4i", 0, 0.2204, 0], ["In", "4i", 0, 0.4123, 0], ["In", "4j", 0, 0.0871, 0.5]], "relaxed_in": "r²SCAN", "starting_structure": "a calculated one from the Open Quantum Materials Database"}, "ground_state": {"method": "r²SCAN", "program": "dft", "energy_above_hull_meV_per_atom": 124}, "notes_on_the_results": {"notes": ["By their coarse meshes of k-points, the list's energies can be several meV off.", "Spins are opposed in all of the Co–Co pairs at 4.63 Å and in all at 4.65 Å.", "This is the lowest state found from 13 collinear starts. The list's distances and energies, per Co, are from rougher runs with fewer k-points, on the structure to which parallel spins first relaxed. With the two compared states relaxed and with the full k-points, this state lies 11.6 meV per Co below parallel spins. The list leaves out further states, from −31 up.", "Parallel spins gain 50 meV per Co by a distortion that changes the crystal's symmetry, to which an opposed order led, and the comparison allows for that.", "In its magnetic order, a distortion shifts atoms by up to 0.02 Å, which is averaged out in the structure that is given.", "The list is from before parallel spins gained 50 meV per Co, so its differences hold much of that gain, and aren't couplings of the spins."]}}